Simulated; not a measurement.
{"formula": "K4CaNp3O12", "space_group": "Im-3m", "property": "electric field gradients and quadrupole couplings", "method": {"name": "r²SCAN+U (U = 1 eV on Np)", "program": "dft", "known_error": "In our tests on 74 crystals, none a known magnet or with a U, 83 quadrupole couplings lay typically 10% from the measured ones, but small ones can be far off, and in four salts with nearly degenerate d orbitals Fe's Mössbauer splittings were mostly 1.6 to 3 times too large."}, "notes": ["The gradients are for atoms at rest. Vzz is the tensor's principal value of largest size. A coupling is the size of eQVzz/h, for the isotope's tabulated quadrupole moment Q (Stone, IAEA, INDC(NDS)-0833, 2021). A site's number counts its element's sites in the structure's order.", "Spin–orbit coupling is left out, which can move the gradients at and beside Np. In our tests it moved some heavy elements' by next to nothing, and Bi's in Bi₂Se₃ by over half.", "The gradients are those of the magnetic state, whose order, uneven filling of the orbitals or slight distortion can give a site a gradient or an asymmetry that the structure's symmetry forbids. Where it makes a site's atoms differ, the largest is given. An NQR line leaves out the hyperfine field of that order, which would split it.", "The remaining notes are on the crystal's structure and ground state.", "The ground state's moments on neptunium are the spins alone, without the orbital moments that spin–orbit coupling brings. The real moments on neptunium, and their order, may be quite different, or they may vanish.", "With spin–orbit coupling a gap in r²SCAN+U is usually too narrow, so it needn't be nearer the real one than the gap without.", "r²SCAN+U can choose the wrong magnetic order, or give one to a crystal that really has none."], "caution": "The crystal's structure or ground state is in some doubt; see the notes after the results.", "structure": {"cell": {"a": 8.538}, "sites": [["K", "8c", 0.25, 0.25, 0.25], ["Ca", "2a", 0, 0, 0], ["Np", "6b", 0, 0.5, 0.5], ["O", "12d", 0.25, 0, 0.5], ["O", "12e", 0.2742, 0, 0]], "relaxed_in": "r²SCAN+U (U = 1 eV on Np)", "starting_structure": "a calculated one from the Alexandria database"}, "values": {"sites": {"K": {"Vzz_1e21_V_per_m2": 0.65, "asymmetry": 0.0, "Vzz_axis": "along ⟨111⟩", "isotope": "39K", "quadrupole_coupling_size_MHz": 0.948, "highest_NQR_line_MHz": 0.474}, "Ca": {"Vzz_1e21_V_per_m2": 0.0}, "Np": {"Vzz_1e21_V_per_m2": null}, "O1": {"Vzz_1e21_V_per_m2": 3.79, "asymmetry": 0.0, "isotope": "17O", "quadrupole_coupling_size_MHz": 2.34, "highest_NQR_line_MHz": 0.703}, "O2": {"Vzz_1e21_V_per_m2": 3.44, "asymmetry": 0.0, "isotope": "17O", "quadrupole_coupling_size_MHz": 2.13, "highest_NQR_line_MHz": 0.639}}}, "ground_state": {"method": "r²SCAN+U", "program": "dft", "energy_above_hull_meV_per_atom": 0, "magnetic_order": "antiferromagnetic"}, "notes_on_the_results": {"notes": ["In 10²¹ V/m², Vzz comes out as +37.0 (asymmetry 0.00) at Np. That isn't given as a value, since the f shell may be partly filled, and this calculation can't be relied on for which of its orbitals are filled.", "Among the atoms of K, Vzz lies along 4 different directions.", "The remaining notes are on the crystal's structure and ground state.", "The electrons with a U may settle in several states, and this is the lowest that a search found in this cell.", "The ground state's band edges weren't searched for again with spin–orbit coupling, so its gap with that may be too wide."]}, "run_times": {"this_property": ["r²SCAN+U single point with electric field gradients (40 atoms, 54 k-points, spin-polarised): 33 s on 16 vCPUs (Intel Xeon)."]}}